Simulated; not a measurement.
{"formula": "CuMnSn2Se5", "space_group": "Cmc2_1", "property": "plasma frequency and Fermi velocity", "method": {"name": "r²SCAN", "program": "The DFT code and BoltzTraP2 26.3.1", "known_error": "In our tests on 28 metals, its plasma frequencies missed the measured ones by 13% in the median and were mostly too high, most of all in the magnets Fe and FeSn, at 1.7 and 2.6 times the measured."}, "notes": ["BoltzTraP2 interpolated the bands from 1668 irreducible k-points. The sums over the Fermi surface are at 300 K, without spin–orbit coupling. The plasma frequency is Drude's, unscreened. All electrons are taken to have one mean free path λ, which isn't calculated. Correlations that make electrons heavier are left out.", "These are the figures of the magnetic order that is given, and can change much with that order.", "The remaining notes are on the crystal's structure and ground state.", "A non-collinear magnetic order, of which none was calculated, may be lower.", "Without a U, r²SCAN can turn an insulating sulfide or selenide with moments into a metal, as r²SCAN did GaV₄S₈ in our tests, though most such metals had no gap in HSE06 either.", "r²SCAN can give a metal moments that are too large, or that the real one lacks, and can choose the wrong order."], "values": {"plasma_frequency_eV": 2.05, "rms_fermi_velocity_1e5_m_per_s": 2.93, "resistivity_times_mean_free_path_1e-16_ohm_m2": 36.5, "lowest_plasma_frequency_eV": 1.4, "highest_plasma_frequency_eV": 2.51, "resistivity_times_mean_free_path_along_best_axis_1e-16_ohm_m2": 23.9, "resistivity_times_mean_free_path_along_worst_axis_1e-16_ohm_m2": 69.5, "spin_polarisation_of_current_percent": 39}, "structure": {"cell": {"a": 3.804, "b": 17.121, "c": 12.949}, "sites": [["Cu", "4a", 0, 0.082, 0], ["Mn", "4a", 0, 0.2722, 0.4211], ["Sn", "4a", 0, 0.3946, 0.1815], ["Sn", "4a", 0, 0.4081, 0.8156], ["Se", "4a", 0, 0.021, 0.1657], ["Se", "4a", 0, 0.1257, 0.4562], ["Se", "4a", 0, 0.2154, 0.047], ["Se", "4a", 0, 0.2416, 0.7856], ["Se", "4a", 0, 0.4363, 0.3903]], "relaxed_in": "r²SCAN", "starting_structure": "a calculated one from the Alexandria database"}, "ground_state": {"method": "r²SCAN", "program": "dft", "energy_above_hull_meV_per_atom": 125, "magnetic_order": "ferromagnetic"}, "notes_on_the_results": {"notes": ["The plasma frequency is 2.51 eV along a, 2.08 along b and 1.40 along c, with a root mean square of 2.05.", "The resistivity times λ is 23.9 × 10⁻¹⁶ Ω m² along a, 38.7 along b and 69.5 along c, with a harmonic mean of 36.5.", "The mean plasma frequency is 1.71 eV for the majority spin and 1.13 eV for the minority spin, which add in squares. In these sums the two spins have 0.34 and 0.10 states per eV and atom, with root-mean-square velocities of 2.77 and 3.41 × 10⁵ m/s. With one relaxation time, the current's spin polarisation is 39%, in favour of the majority spin."]}, "run_times": {"this_property": ["r²SCAN single point with band energies, 13 runs (18 atoms, 300 k-points, spin-polarised): from 87 s (bands at 48 k-points) to 7.8 min (bands at 417 k-points) on 16 vCPUs, summing to 53 min.", "BoltzTraP2, band interpolation and Boltzmann transport, 5 runs (18 atoms, 17 bands): from 3 s (48 irreducible k-points) to 17 s (1,668 irreducible k-points) on 4 vCPUs (Intel Xeon), summing to 34 s.", "Together these used 14 vCPU-hours."]}}